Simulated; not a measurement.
{"material": "amorphous Ge₀.₇Al₀.₃O₁.₈₅ on 4H-SiC", "family": "amorphous insulators on GaN and silicon carbide", "design": {"channel": "4H-SiC", "host": "Ge", "guest": "Al", "share": 0.3, "nitrogen": 0}, "what": "one cell of amorphous Ge₀.₇Al₀.₃O₁.₈₅", "formula": "Al12Ge28O74", "method": "Quenched from the melt with the learned potential PET-MAD, which also gave the vibrations, and relaxed with its cell in r²SCAN (our DFT code). The gap with vibrations is from one snapshot, so its difference from the gap at rest is noisy. A gap is at Γ. It passes over one filled level for every 20 anions, and up to as many empty ones that are spread over fewer than ten atoms. The optical permittivity is from r²SCAN in VASP.", "check_against_measurements": {"summary": "Barriers for holes were compared with 18 photoemission values from three groups, mostly of simple oxides on GaN. A change of insulator within one group's values was 0.63 eV off, against 1.03 eV for predicting no change, but among the metal oxides alone it was hardly better than predicting no change. Barriers for electrons failed the same check (1.6 eV off, no better than no change), and oxynitrides, the interface's own dipole and the other properties are unchecked.", "properties": {"barrier for holes": {"bar": "missed, with an error in a change of 0.63 eV, where 0.5 was allowed and predicting no change gives 1.03", "least_change_taken_as_resolved": "0.65 eV"}}, "failed": {"barrier for electrons": "an error in a change of 1.63 eV, against a bar of 0.50 and 1.60 for predicting no change"}}, "known_limit": "Against 12 measured cases on GaN and SiC, ten of this method's conduction edges were within about 0.8 eV, as often high as low. MgO's was about 3 eV too low, and that of an oxide of Al and Ti 1.5 eV too high. So a change in the barrier for electrons between insulators was no better than predicting none.", "caveats": ["By our own rule, a cell is partly crystallised if its cations' strongest Bragg peak is over half a perfect crystal's. Glassy ones have 0.15 to 0.4 of it, and some lie between.", "The hybrid's gaps of these glasses can miss those of real films by about 2 eV either way. Silica's is 9.9 eV against a measured 8.9 (Afanas'ev and Stesmans, 2000), and MgO's barriers on GaN are 2.3 eV for holes and 0.1 for electrons, against a measured 1.2 and 2.8 (Supardan and colleagues, 2019)."], "quench_ps": 14.4, "partly_crystallised": false, "density_g_cm3": 3.132, "optical_permittivity_zz": 2.433, "gap_ev": {"r2scan": 3.63, "hse06": 4.817, "dielectric_dependent_pbe0": 7.27, "dielectric_dependent_pbe0_with_vibrations": 6.848}, "cations": {"Al": {"anions_around": 4.167, "median_bond_angstrom": 1.767}, "Ge": {"anions_around": 4.071, "median_bond_angstrom": 1.743}}, "largest_force_left_ev_angstrom": 0.028, "structure_from_learned_potential": {"lattice_angstrom": [[12.379, 0.0, 0.0], [0.0, 12.379, 0.0], [0.0, 0.0, 12.379]], "sites_fractional": [["O", 0.0758, 0.2992, 0.1484], ["O", 0.488, 0.4327, 0.4663], ["O", 0.0495, 0.1269, 0.5718], ["Ge", 0.2602, 0.3957, 0.6043], ["O", 0.8319, 0.0731, 0.0142], ["Ge", 0.8705, 0.2472, 0.76], ["Ge", 0.9396, 0.0651, 0.9242], ["O", 0.6048, 0.85, 0.4128], ["Ge", 0.5474, 0.1292, 0.9028], ["O", 0.5473, 0.2322, 0.2431], ["O", 0.1046, 0.5652, 0.4382], ["O", 0.1252, 0.3467, 0.5641], ["O", 0.1033, 0.8757, 0.1385], ["O", 0.2846, 0.967, 0.5076], ["O", 0.3466, 0.6188, 0.3596], ["Ge", 0.9341, 0.6148, 0.7578], ["Al", 0.596, 0.2468, 0.1137], ["Ge", 0.4871, 0.4444, 0.6051], ["O", 0.0003, 0.5168, 0.2228], ["Ge", 0.2304, 0.8661, 0.4288], ["O", 0.5771, 0.6234, 0.3929], ["Al", 0.0054, 0.2597, 0.2631], ["Al", 0.2361, 0.6158, 0.4583], ["Ge", 0.7139, 0.6559, 0.8885], ["O", 0.2941, 0.8392, 0.3044], ["O", 0.4752, 0.3306, 0.0639], ["O", 0.2245, 0.7482, 0.5022], ["O", 0.4494, 0.5741, 0.648], ["Ge", 0.0481, 0.87, 0.2664], ["O", 0.0518, 0.7277, 0.2824], ["O", 0.153, 0.8122, 0.9235], ["O", 0.1015, 0.6301, 0.0655], ["Al", 0.3235, 0.1021, 0.0482], ["O", 0.3091, 0.6758, 0.139], ["O", 0.6007, 0.4221, 0.682], ["O", 0.3436, 0.3971, 0.8741], ["Ge", 0.2217, 0.4614, 0.8635], ["O", 0.7432, 0.0573, 0.2263], ["Al", 0.2402, 0.5848, 0.0666], ["O", 0.0976, 0.2215, 0.3611], ["O", 0.2705, 0.4455, 0.1099], ["Al", 0.5345, 0.664, 0.7039], ["O", 0.5918, 0.6401, 0.8264], ["O", 0.2729, 0.2407, 0.0271], ["O", 0.7704, 0.5151, 0.2174], ["Ge", 0.8833, 0.4765, 0.2943], ["Ge", 0.861, 0.0434, 0.3043], ["Al", 0.9151, 0.0824, 0.5644], ["Al", 0.4057, 0.2896, 0.9368], ["O", 0.8891, 0.6947, 0.1256], ["O", 0.4911, 0.7607, 0.2322], ["O", 0.9768, 0.5504, 0.6272], ["Ge", 0.5681, 0.0757, 0.662], ["O", 0.1248, 0.3967, 0.9461], ["Ge", 0.7982, 0.1467, 0.1283], ["Ge", 0.0106, 0.6472, 0.1742], ["O", 0.9712, 0.7448, 0.5053], ["O", 0.6041, 0.1314, 0.0289], ["O", 0.1096, 0.9249, 0.3803], ["O", 0.6466, 0.9831, 0.5899], ["O", 0.8103, 0.5776, 0.8112], ["O", 0.6092, 0.2053, 0.6477], ["O", 0.8451, 0.1637, 0.6525], ["O", 0.5795, 0.0381, 0.8027], ["Ge", 0.1252, 0.2092, 0.4948], ["Al", 0.4738, 0.5318, 0.37], ["O", 0.9247, 0.1471, 0.2143], ["O", 0.3828, 0.3485, 0.6483], ["O", 0.7536, 0.7767, 0.5667], ["O", 0.7364, 0.2704, 0.1192], ["O", 0.4691, 0.4884, 0.2343], ["Ge", 0.885, 0.8187, 0.5875], ["O", 0.5339, 0.2684, 0.8564], ["Al", 0.0464, 0.4229, 0.6642], ["O", 0.06, 0.0307, 0.9845], ["Ge", 0.4233, 0.1761, 0.2735], ["O", 0.9569, 0.1843, 0.8557], ["O", 0.7453, 0.7949, 0.8736], ["Ge", 0.3546, 0.0882, 0.5125], ["O", 0.701, 0.6175, 0.0237], ["O", 0.4071, 0.1403, 0.9358], ["O", 0.918, 0.9476, 0.604], ["O", 0.9055, 0.3432, 0.3165], ["O", 0.9035, 0.9601, 0.8344], ["Ge", 0.3591, 0.7244, 0.2577], ["O", 0.0555, 0.5918, 0.8207], ["O", 0.4302, 0.0684, 0.6286], ["Ge", 0.1468, 0.9206, 0.0109], ["O", 0.18, 0.4444, 0.725], ["Ge", 0.9831, 0.6071, 0.4846], ["O", 0.7078, 0.7391, 0.2338], ["O", 0.7502, 0.289, 0.8162], ["O", 0.9531, 0.7345, 0.9276], ["O", 0.916, 0.9178, 0.2719], ["O", 0.2692, 0.9819, 0.0136], ["Ge", 0.8807, 0.8263, 0.8554], ["Ge", 0.7613, 0.64, 0.1501], ["Ge", 0.3977, 0.3878, 0.1753], ["Al", 0.091, 0.6864, 0.9264], ["O", 0.8651, 0.0865, 0.4327], ["Al", 0.629, 0.3021, 0.7474], ["O", 0.5429, 0.7834, 0.6369], ["O", 0.2641, 0.1991, 0.5246], ["O", 0.8738, 0.552, 0.4164], ["O", 0.3763, 0.0901, 0.1755], ["O", 0.2354, 0.5914, 0.922], ["O", 0.4322, 0.1135, 0.3988], ["Ge", 0.6308, 0.8489, 0.5517], ["Ge", 0.1745, 0.3347, 0.0633], ["O", 0.3368, 0.2942, 0.2611], ["O", 0.2848, 0.5064, 0.5291], ["Ge", 0.5981, 0.7408, 0.3225], ["O", 0.9481, 0.3609, 0.7303], ["O", 0.9154, 0.7577, 0.7216]]}, "structure_after_r2scan": {"lattice_angstrom": [[12.899, 0.499, -0.092], [0.499, 11.964, -0.059], [-0.092, -0.059, 12.188]], "sites_fractional": [["O", 0.0844, 0.2946, 0.1443], ["O", 0.4786, 0.4121, 0.4638], ["O", 0.0502, 0.1199, 0.5668], ["Ge", 0.2533, 0.3644, 0.6003], ["O", 0.8449, 0.1742, 0.9988], ["Ge", 0.8666, 0.2667, 0.7367], ["Ge", 0.917, 0.0792, 0.9151], ["O", 0.587, 0.8199, 0.4216], ["Ge", 0.554, 0.1224, 0.9063], ["O", 0.5317, 0.2011, 0.247], ["O", 0.118, 0.5781, 0.4482], ["O", 0.112, 0.3486, 0.5541], ["O", 0.1517, 0.9172, 0.1475], ["O", 0.2685, 0.9811, 0.5262], ["O", 0.3505, 0.614, 0.3721], ["Ge", 0.9288, 0.6221, 0.755], ["Al", 0.5842, 0.2385, 0.1254], ["Ge", 0.4526, 0.4424, 0.5996], ["O", 0.0167, 0.5214, 0.225], ["Ge", 0.2299, 0.8704, 0.4456], ["O", 0.5818, 0.59, 0.3794], ["Al", 0.023, 0.2611, 0.2639], ["Al", 0.2466, 0.6119, 0.4733], ["Ge", 0.7161, 0.6366, 0.8928], ["O", 0.3023, 0.8457, 0.3255], ["O", 0.4673, 0.3233, 0.0661], ["O", 0.2323, 0.7497, 0.5204], ["O", 0.4402, 0.5829, 0.6424], ["Ge", 0.0761, 0.885, 0.2565], ["O", 0.0715, 0.739, 0.2682], ["O", 0.1521, 0.8165, 0.9286], ["O", 0.0943, 0.6378, 0.0611], ["Al", 0.3228, 0.1, 0.0334], ["O", 0.2931, 0.6807, 0.1503], ["O", 0.5769, 0.4291, 0.6785], ["O", 0.3406, 0.3993, 0.8706], ["Ge", 0.2173, 0.4625, 0.8596], ["O", 0.7647, 0.0646, 0.204], ["Al", 0.2312, 0.5963, 0.0655], ["O", 0.1146, 0.1965, 0.3543], ["O", 0.2605, 0.4506, 0.1111], ["Al", 0.5661, 0.5902, 0.6986], ["O", 0.6027, 0.5995, 0.8359], ["O", 0.2803, 0.2468, 0.023], ["O", 0.7983, 0.5076, 0.2292], ["Ge", 0.912, 0.489, 0.3081], ["Ge", 0.8764, 0.0489, 0.2878], ["Al", 0.9167, 0.0962, 0.5566], ["Al", 0.4086, 0.2891, 0.9333], ["O", 0.8838, 0.7032, 0.1406], ["O", 0.4806, 0.7444, 0.2321], ["O", 0.976, 0.5583, 0.6242], ["Ge", 0.5674, 0.0588, 0.6662], ["O", 0.1253, 0.3999, 0.9408], ["Ge", 0.799, 0.1832, 0.1301], ["Ge", 0.0103, 0.6558, 0.1736], ["O", 0.9941, 0.7714, 0.5344], ["O", 0.6151, 0.128, 0.0308], ["O", 0.112, 0.9287, 0.3874], ["O", 0.6327, 0.9437, 0.6048], ["O", 0.8212, 0.5721, 0.8127], ["O", 0.6127, 0.1875, 0.6506], ["O", 0.8518, 0.2183, 0.6042], ["O", 0.5815, 0.0218, 0.8077], ["Ge", 0.1184, 0.2056, 0.4936], ["Al", 0.4731, 0.5158, 0.3677], ["O", 0.9208, 0.1751, 0.2192], ["O", 0.3795, 0.3343, 0.6547], ["O", 0.7822, 0.7939, 0.5226], ["O", 0.7055, 0.2914, 0.1448], ["O", 0.4561, 0.4787, 0.2303], ["Ge", 0.8851, 0.8429, 0.5944], ["O", 0.5359, 0.2651, 0.8543], ["Al", 0.0436, 0.4234, 0.6635], ["O", 0.0195, 0.0169, 0.9897], ["Ge", 0.4101, 0.1566, 0.2664], ["O", 0.9459, 0.1586, 0.8048], ["O", 0.7306, 0.7823, 0.893], ["Ge", 0.3512, 0.0872, 0.5218], ["O", 0.724, 0.5903, 0.0282], ["O", 0.4181, 0.1349, 0.9355], ["O", 0.8995, 0.9757, 0.6334], ["O", 0.95, 0.3561, 0.3473], ["O", 0.8332, 0.9763, 0.8722], ["Ge", 0.355, 0.7216, 0.2671], ["O", 0.0495, 0.606, 0.8165], ["O", 0.4329, 0.068, 0.6335], ["Ge", 0.14, 0.9383, 0.004], ["O", 0.1751, 0.4301, 0.7217], ["Ge", 0.0009, 0.6323, 0.4925], ["O", 0.6923, 0.7293, 0.2286], ["O", 0.7477, 0.3045, 0.7947], ["O", 0.9512, 0.7616, 0.9387], ["O", 0.9473, 0.9337, 0.2334], ["O", 0.2376, 0.0195, 0.971], ["Ge", 0.8507, 0.8332, 0.873], ["Ge", 0.7708, 0.6317, 0.1554], ["Ge", 0.383, 0.3828, 0.1729], ["Al", 0.0816, 0.7, 0.9236], ["O", 0.875, 0.0612, 0.4248], ["Al", 0.6228, 0.3004, 0.7417], ["O", 0.6251, 0.6975, 0.6333], ["O", 0.2553, 0.2091, 0.5406], ["O", 0.8979, 0.5919, 0.4125], ["O", 0.3682, 0.0699, 0.1643], ["O", 0.2252, 0.5963, 0.9189], ["O", 0.4091, 0.0999, 0.3975], ["Ge", 0.6476, 0.8075, 0.5506], ["Ge", 0.1753, 0.3381, 0.0612], ["O", 0.3283, 0.2863, 0.256], ["O", 0.2868, 0.4831, 0.534], ["Ge", 0.5897, 0.7172, 0.318], ["O", 0.951, 0.3742, 0.7396], ["O", 0.8861, 0.7703, 0.7299]]}, "run_times": ["r²SCAN and HSE06 on the channel's crystal in our DFT code (8 atoms): 8 s on 16 vCPUs (Intel Xeon).", "melt, quench and vibrations of the glass with PET-MAD, 6 runs (114 atoms): 1,152 to 2,386 s each on 4 vCPUs (AMD EPYC, Intel Xeon).", "r²SCAN relaxation of the glass in our DFT code, 6 runs (114 atoms): 178 to 1,010 s each on 16 vCPUs (Intel Xeon).", "levels of the glass in our DFT code, once with HSE06 and twice with dielectric-dependent PBE0, 6 runs (114 atoms): 486 to 1,150 s each on 16 vCPUs (AMD EPYC, Intel Xeon).", "melt and quench of the insulator on the channel with PET-MAD, 10 runs (294 atoms): 722 to 1,691 s each on 16 vCPUs (AMD EPYC, Intel Xeon).", "r²SCAN relaxation of the stack in our DFT code, 10 runs (390 atoms): 276 to 544 s each on 16 vCPUs (Intel Xeon)."]}